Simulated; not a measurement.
{"property": "core-level binding energies and their shifts (XPS)", "surface": "AlN(0001), with NH₂ on three in four of the top Al atoms and NH₃ on the rest", "species": "HF (hydrogen fluoride), after a reaction on the surface. It is split into F (bonded to the surface's Al) and H (bonded to the surface's N). H3N came loose from the slab. Within the adsorbate 1 F–H bond opened. Within the slab 2 Al–N and 1 N–H bonds opened and 1 Al–N and 1 N–H bonds formed.", "structure_from": "r²SCAN+rVV10 in our DFT code relaxed it, after a search with a learned potential. That search was for the whole adsorbate and met this product on the way, so other products may lie lower, and the barrier to it wasn't calculated. In that functional it lies at -1.66 eV from the clean slab and the free adsorbate.", "series": ["Core levels of the products of the adsorption of the hydrides of C, N, O and F on AlN(0001), with NH₂ on three in four of the top Al atoms and NH₃ on the rest, changing the element", "Core levels of the products of the adsorption of the hydrogen halides on AlN(0001), with NH₂ on three in four of the top Al atoms and NH₃ on the rest, changing the halogen", "Core levels of the products of the adsorption of fluorinating gases on AlN(0001), with NH₂ on three in four of the top Al atoms and NH₃ on the rest, changing the gas", "Core levels of the products of the adsorption of HF on NHx-ended nitrides, changing the nitride", "Core levels of the products of the adsorption of HF on AlN(0001), changing how the surface is ended"], "slab": "The slab was cut from the bulk crystal, with 4 bilayers, and H on three in four of the back's N atoms, which fills its bands. The lowest 2 bilayers and those H are held. The best arrangements from annealing with the learned potential PET-MAD-S were at most 0.01 eV lower in DFT. Here its cell has 60 N, 48 Al, 37 H and F in all, on 1.00 nm², which makes 1.00 of the added species per nm². The slab is undoped, so the field of the crystal's spontaneous polarisation isn't screened by carriers. Its lowest empty level lies at its back, which narrows its gap and can take an adsorbate's electron.", "definition": "A binding energy is the energy that takes one electron out of that atom's core shell, with the other electrons relaxed and the nuclei held, as in the main line of an X-ray photoelectron spectrum (XPS). It counts from the clean face's vacuum level, with the substrate's own lines held where they are on the clean face, as spectra are aligned in practice. A measured spectrum counts from the sample's Fermi level, and so lies several eV lower, so it's the distances between the lines here, the substrate's included, that compare with one. A shift is this line less the other, so that a positive one is a higher binding energy. Its initial-state part is the change in the depth of the shell's Kohn–Sham level without a hole, and its final-state part is the rest, which is negative where the hole is better screened. Satellites, multiplets and vibrations are left out.", "method": "Plane-wave PAW DFT in VASP 6.6.1, in r²SCAN, HSE06 and PBEsol, all on that one structure, with a cutoff of 450 eV, real-space projectors, Gaussian smearing of 0.05 eV, the Γ point, and the Coulomb kernel cut off across the vacuum. The PAW files are N_GW, Al_GW, H and F. Each energy is the difference of two self-consistent total energies, with and without the hole (ΔSCF). The hole is spherical and has no spin, and the rest of the core is frozen. The runs have no spin. The electron leaves the slab. Our own classical correction turns the thin slab, with a hole in every cell, into a thick solid with one hole. It treats the hole as a charge in a layered dielectric (after Komsa and Pasquarello, Phys. Rev. Lett. 110, 095505, 2013), whose permittivity is the slab's own answer to a field in r²SCAN. With a hole the bands' fillings are held, with few or no empty bands, so VASP's warnings of too few bands and of their order are expected. The energy is minimised until a step gains under 3 meV, or for at most 16 steps (twice, if those still gain over 30), in PBEsol from the ground state's orbitals, and then in each other functional from the last one's. That aims at the state which grows out of the ground state, though where the hole pulls an empty level down, electrons can drift into it. Charges are Bader's, from critic2, and count the hole's own. They're only a rough guide to a shift, since a hole makes its atom's basin swell, and the border between two atoms of one element moves easily. So a species' gain of Bader electrons overstates what the hole draws from the slab, most of all where its atom is bonded to the surface. A bond here is a distance within about 0.4 Å of the sum of two covalent radii.", "scale": "The calculation gives only differences, so each functional is made to match one measured line of each element, which no shift depends on: F 1s at 694.31 eV in HF gas (as given by Beach, 1985); Al 2p3/2 at 72.7 eV from the Fermi level in aluminium (as given by Preobrajenski et al., 2021), with HSE06 made to match r²SCAN on AlCl3 gas instead; N 1s at 405.52 eV in NH3 gas (as given by Jana and Herbert, 2023). ", "known_errors": "Our lab check was on OH, water and small molecules on oxides, half of them on TiO₂. r²SCAN missed 14 measured shifts between two lines of one element in one sample by 0.30 eV on average, or 11% of their mean size (HSE06 by 0.31 eV and PBEsol by 0.29 eV), and by 1.1 at most, and had the right sign in 14 of the 14 of 0.2 eV or more. It missed 4 distances between lines of unlike elements by 0.34 eV on average, or 0.16% (HSE06 by 0.26 eV and PBEsol by 0.53 eV), and by 0.5 at most. That met our own marks. It had no case like this one, with such a species on this sort of substrate, so these values' errors may be larger. The scale of Al is set in a metallic crystal, and carries over to other materials less well. On such scales r²SCAN's binding energies of gases were off from measurements by -0.1 to +0.1 eV for Sn, -1.2 to -0.3 eV for Ti, -1.1 to -0.3 eV for Cr, +0.3 to +0.4 eV for Fe and +0.2 to +0.9 eV for Co (at most 0.3%), and no other element was tested. A distance between such a line and another element's has that error too, and shifts between like compounds should be surer. On the molecules by which we chose the PAW files, r²SCAN's shifts differed on average from those of all-electron PySCF, whose whole core relaxes, by 0.03 eV for F (3%; 8 molecules; 0.01 eV in the final-state part alone), 0.15 eV for Al (6%; 6 molecules; 0.09 eV in the final-state part alone) and 0.04 eV for N (1%; 8 molecules; 0.02 eV in the final-state part alone). In tests on a few insulators and semiconductors, a line moved by 0.03 eV on average and 0.16 at most with the holes twice as far apart, at the same coverage (21 holes, in PBEsol); by 0.03 eV on average and 0.10 at most with a thicker slab (9 holes, in PBEsol); by 0.01 eV on average and 0.08 at most with a finer k-mesh (15 holes, in PBEsol); by 0.03 eV on average and 0.13 at most with a cutoff of 600 eV and exact projectors (9 holes, in r²SCAN). Between our thin slabs of one compound, the distance of the substrate's own lines from each other varies by up to about 0.4 eV (0.7 in SrTiO₃). No shift of a surface species from a free molecule was checked against measurements, and such a one also has the error of the face's vacuum level. The lines are for this coverage, and include the field of the species in the other cells. In three PBEsol tests outside metals, a quarter of the coverage moved a line by 0.14 to 0.37 eV, or 14 to 27% of the species' change to the vacuum level. A line also depends on its structure: bonds 0.02 Å shorter moved one molecule's Hf 4f by 0.22 eV.", "not_calculated": "The lines of 1 further sort of atom in or beside the species.", "substrate": {"about": "Its own lines are of a hole on one atom near the clean slab's middle, which is only 6 Å under its outermost atoms, moved by their initial-state shifts to the mean of that element's atoms there.", "doubt": "This polar slab has a field of its own, which tilted the inner levels by about 0.38 eV a bilayer in a PBEsol test of one ending. That lowers the top's lines against the substrate's own by roughly 0.55 eV, which isn't taken out, and can be most of a shift.", "binding_energy_eV": {"Al 2p3/2": {"r²SCAN": 77.44, "HSE06": 77.35, "PBEsol": 77.28}, "N 1s": {"r²SCAN": 400.7, "HSE06": 400.76, "PBEsol": 400.84}}, "standard_deviation_of_those_atoms'_levels_in_r²SCAN_eV": {"Al": 0.2, "N": 0.01}, "electronic_permittivity_in_the_slab's_middle_in_r²SCAN": 4.3, "change_of_the_vacuum_level_from_the_clean_face's_in_r²SCAN_eV": 0.23}, "lines": [{"line": "F 1s", "atom": "F1", "which_is": "F, bonded to Al of the surface", "atoms_like_it_with_itself": 1, "bond_lengths_ang": {"surface Al": [1.72]}, "hydrogen_bonds": ["accepted from N, 2.17 Å from the H", "accepted from N, 2.15 Å from the H"], "height_over_the_clean_face's_outermost_heavy_atom_ang": -0.2, "binding_energy_eV": {"r²SCAN": 688.94, "HSE06": 688.8, "PBEsol": 688.91}, "shifts": [{"from": "free HF's F bonded to H", "eV": {"r²SCAN": -5.37, "HSE06": -5.51, "PBEsol": -5.4}, "initial-state_part_in_r²SCAN_eV": -2.08, "final-state_part_in_r²SCAN_eV": -3.29}], "in_r²SCAN": {"bader_charge_without_and_with_the_hole_e": [-0.88, -0.04], "species'_gain_of_bader_electrons_with_the_hole": 0.16, "correction_for_the_hole's_images_already_included_eV": 3.25}}, {"line": "Al 2p3/2", "atom": "Al2", "which_is": "surface Al bonded to 3 N, and to F of the species", "atoms_like_it_with_itself": 1, "bond_lengths_ang": {"N": [1.88, 1.88, 1.89], "species F": [1.72]}, "height_over_the_clean_face's_outermost_heavy_atom_ang": -1.9, "binding_energy_eV": {"r²SCAN": 77.46, "HSE06": 77.39, "PBEsol": 77.3}, "shifts": [{"from": "the substrate's own line", "eV": {"r²SCAN": 0.03, "HSE06": 0.04, "PBEsol": 0.02}, "initial-state_part_in_r²SCAN_eV": -0.29, "final-state_part_in_r²SCAN_eV": 0.32}], "in_r²SCAN": {"bader_charge_without_and_with_the_hole_e": [2.43, 2.78], "correction_for_the_hole's_images_already_included_eV": 3.11}}, {"line": "N 1s", "atom": "N3", "which_is": "surface N bonded to 3 H and Al", "atoms_like_it_with_itself": 1, "bond_lengths_ang": {"H": [1.02, 1.03, 1.05], "Al": [1.95]}, "hydrogen_bonds": ["donated to N, 1.86 Å from the H", "donated to N, 2.05 Å from the H", "donated to F, 2.17 Å from the H", "accepted from N, 2.38 Å from the H"], "height_over_the_clean_face's_outermost_heavy_atom_ang": 0.0, "binding_energy_eV": {"r²SCAN": 404.09, "HSE06": 404.12, "PBEsol": 403.96}, "shifts": [{"from": "the substrate's own line", "eV": {"r²SCAN": 3.39, "HSE06": 3.36, "PBEsol": 3.11}, "initial-state_part_in_r²SCAN_eV": 2.09, "final-state_part_in_r²SCAN_eV": 1.3}], "in_r²SCAN": {"bader_charge_without_and_with_the_hole_e": [-1.52, -1.42], "correction_for_the_hole's_images_already_included_eV": 3.29}}, {"line": "N 1s", "atom": "N4", "which_is": "surface N bonded to 2 H and Al", "atoms_like_it_with_itself": 1, "bond_lengths_ang": {"H": [1.01, 1.02], "Al": [1.85]}, "hydrogen_bonds": ["donated to N, 2.23 Å from the H", "accepted from N, 2.07 Å from the H", "accepted from N, 2.25 Å from the H", "accepted from N, 2.33 Å from the H"], "height_over_the_clean_face's_outermost_heavy_atom_ang": 0.0, "binding_energy_eV": {"r²SCAN": 401.2, "HSE06": 401.19, "PBEsol": 401.29}, "shifts": [{"from": "the substrate's own line", "eV": {"r²SCAN": 0.5, "HSE06": 0.43, "PBEsol": 0.44}, "initial-state_part_in_r²SCAN_eV": -0.42, "final-state_part_in_r²SCAN_eV": 0.92}], "in_r²SCAN": {"bader_charge_without_and_with_the_hole_e": [-1.6, -1.39], "correction_for_the_hole's_images_already_included_eV": 3.33}}, {"line": "N 1s", "atom": "N5", "which_is": "surface N bonded to 3 H", "atoms_like_it_with_itself": 1, "bond_lengths_ang": {"H": [1.01, 1.02, 1.02]}, "height_over_the_clean_face's_outermost_heavy_atom_ang": 2.8, "binding_energy_eV": {"r²SCAN": 403.77, "HSE06": 403.77, "PBEsol": 403.66}, "shifts": [{"from": "the substrate's own line", "eV": {"r²SCAN": 3.07, "HSE06": 3.01, "PBEsol": 2.82}, "initial-state_part_in_r²SCAN_eV": 0.8, "final-state_part_in_r²SCAN_eV": 2.27}], "in_r²SCAN": {"bader_charge_without_and_with_the_hole_e": [-1.23, -1.23], "correction_for_the_hole's_images_already_included_eV": 3.94}}], "agreement_of_the_functionals": {"shifts_whose_sign_they_agree_on": 4, "shifts_whose_sign_they_disagree_on": 0, "other_shifts_within_0.1_eV_of_zero_in_one_or_more": 1, "their_mean_span": "0.15 eV, or 6% of the shifts' mean size"}, "clean_face's_top_atoms'_binding_energies_in_r²SCAN_eV": ["N bonded to 2 H and Al, 0.0 Å deep: 401.50", "Al bonded to 4 N, 1.8 Å deep: 77.08", "N bonded to 3 H and Al, 0.0 Å deep: 403.39", "N bonded to 4 Al, 2.5 Å deep: 400.50"], "structure": {"about": "In Å, with z along the outward normal. The atoms with lines are numbered, and the rest of the species and the slab's nearest atoms follow.", "cell_ang": [[10.752, 0.0, 0.0], [-5.376, 9.311, 0.0], [0.0, 0.0, 25.0]], "atoms": ["F1 0.00 0.00 0.00", "Al2 0.00 -0.13 -1.71", "N3 0.01 3.03 0.15", "N4 -2.61 -1.77 0.20", "N5 -4.28 -2.51 3.03", "H -1.79 -1.34 0.62", "H -4.09 -2.43 4.03", "H -3.44 -1.38 0.64", "H -3.38 -2.52 2.56", "H -4.72 -1.64 2.75", "H 0.05 2.10 0.55", "H -0.81 3.54 0.51", "H 0.87 3.58 0.39", "Al -2.67 -1.68 -1.65", "N 1.79 -0.12 -2.29", "N -0.88 -1.69 -2.28", "N -0.91 1.42 -2.31", "Al 0.00 2.96 -1.80", "H 2.61 5.51 0.51", "H 1.81 -1.03 0.54", "H -2.83 0.45 0.50", "H -0.88 -3.28 0.62", "H 2.10 2.04 0.72", "H -2.04 1.81 0.72", "H 0.69 5.62 0.61", "H -0.97 5.64 0.47", "H -0.07 7.09 0.45", "H 0.62 -2.70 0.64", "N 2.44 4.55 0.18"]}, "run_times": ["the ground state of a slab in VASP, in PBEsol and then r²SCAN and then HSE06, with its answer to a field (146 atoms): 822 s on 16 vCPUs (Intel Xeon).", "a core hole of a slab in VASP, in PBEsol and then r²SCAN and then HSE06, 5 runs (146 atoms): 450 to 584 s each on 16 vCPUs (AMD EPYC, Intel Xeon)."]}